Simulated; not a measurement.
{"formula": "La3YZr4O14", "space_group": "R-3m", "property": "band gap under pressure", "method": {"name": "r²SCAN, from cells of slightly less and more volume with the shape and atoms relaxed, at 0 K", "program": "dft", "known_error": "In our tests of r²SCAN on nine mostly stiff crystals without moments, the gap's dE/d ln V was on average 1.0 eV from the measured one and its dE/dP 7 meV per GPa, though a soft crystal's error per GPa can be many times that."}, "notes": ["The remaining notes are on the crystal's structure and ground state.", "The gap in r²SCAN is typically 20 to 30% too narrow, by our tests."], "values": {"gap_slope_with_pressure_meV_per_GPa": -6.4, "gap_slope_with_log_volume_eV": 1.1, "least_direct_gap_slope_with_log_volume_eV": 1.1, "hydrostatic_bulk_modulus_GPa": 171}, "structure": {"cell": {"a": 7.594, "c": 18.588}, "sites": [["La", "9d", 0.5, 0, 0.5], ["Y", "3a", 0, 0, 0], ["Zr", "3b", 0, 0, 0.5], ["Zr", "9e", 0.5, 0, 0], ["O", "6c", 0, 0, 0.119], ["O", "18h", 0.1389, 0.8611, 0.4445], ["O", "18h", 0.1402, 0.8598, 0.6933]], "relaxed_in": "r²SCAN", "starting_structure": "a guess, made by putting other elements into another crystal's structure, and relaxing or resizing it with learned potentials"}, "ground_state": {"method": "r²SCAN", "program": "dft", "energy_above_hull_meV_per_atom": 16, "band_gap_eV": 4.26, "magnetic_order": "none"}, "notes_on_the_results": {"notes": ["With 2% less and more volume (steps of 0.02 in ln V), and the shape and atoms relaxed, the pressure changes by +3.56 and −3.28 GPa, which is a bulk modulus of 171 GPa. Each 1% of volume changes a by 0.35% and c by 0.30%.", "The r²SCAN gap changes by −24 meV when squeezed and by +20 meV when stretched, so dE/d ln V is 1.10 eV and dE/dP is −6.4 meV per GPa.", "The gap stays direct, so the least direct gap has nearly the same slope."]}, "run_times": {"this_property": ["r²SCAN relaxation in a fixed cell, 5 runs (22 atoms, 5×5×5 k-mesh): from 9 s (2 steps) to 16 s (3 steps) on 16 vCPUs (AMD EPYC), summing to 58 s.", "r²SCAN single point with band energies, 3 runs (22 atoms, 3×3×3 k-mesh, bands at 13 k-points): 13 to 14 s each on 4 vCPUs (Intel Xeon), summing to 40 s.", "Together these used 18 vCPU-minutes."]}}